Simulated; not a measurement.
{"formula": "TaPt3", "space_group": "Pmmn", "property": "electron–phonon coupling and superconductivity", "method": {"name": "Harmonic phonons and their coupling to the electrons by linear response in r²SCAN, without spin–orbit coupling, and then the isotropic Eliashberg equations, with an assumed μ* of 0.13, the conventional value (arXiv:cond-mat/9604124), which we take at the phonons' root mean square energy", "program": "dft", "known_error": "In our tests on 39 superconductors it gave 0.3 to 5.5 times the measured transition temperature, and typically 1.3 times, on 20 its λ was typically 1.5 times the value inferred from experiment, and a few metals that hardly superconduct, or don't, got transitions of up to 12 K."}, "notes": ["The mesh of phonons stands for a supercell 11 Å wide. The electrons' smearing of 0.4 eV, with which the phonons were calculated, can hide a weak charge-density wave. For the sums over the Fermi surface, the phonons and their coupling were interpolated onto a much denser mesh.", "Spin–orbit coupling is left out, which may matter with Ta and Pt.", "Our own script gets the gap at 0 K, which is Δ and not 2Δ, from the isotropic transition by Mitrović's fit, the coherence length from that gap, and the penetration depth from λ and the plasma energy, as means over directions for a crystal without defects."], "caution": "Some of these results are doubtful; see the notes after them.", "values": {"electron_phonon_coupling_lambda": 0.44, "lambda_by_the_element_that_moves": {"Ta": 0.1, "Pt": 0.34}, "three_lowest_branches_share_of_lambda_percent": 23, "most_strongly_coupled_share_of_the_zone_that_gives_half_of_lambda_percent": 42, "superconducting_temperature_K": 0.49, "superconducting_temperature_at_other_mu_star_K": {"0.10": 0.98, "0.16": 0.2}, "superconducting_temperature_anisotropic_K": 0.66, "superconducting_temperature_by_mcmillans_formula_K": 0.56, "superconducting_temperature_by_allen_and_dynes_formula_K": 0.57, "superconducting_gap_meV": 0.075, "london_penetration_depth_nm": 63, "coherence_length_nm": 810, "sommerfeld_coefficient_with_phonon_enhancement_mJ_per_K2_per_mol_of_formula_units": 6.6, "states_of_both_spins_at_fermi_level_per_eV_per_atom": 0.49, "plasma_energy_eV": 3.8, "root_mean_square_fermi_speed_1e6_m_per_s": 0.42, "coupling_weighted_logarithmic_mean_phonon_energy_meV": 13, "coupling_weighted_root_mean_square_phonon_energy_meV": 14, "lambda_times_mean_square_phonon_energy_meV2": 88, "phonon_energy_below_which_half_of_lambda_lies_meV": 13, "highest_phonon_energy_meV": 23}, "structure": {"origin_choice": 2, "cell": {"a": 4.584, "b": 5.563, "c": 4.892}, "sites": [["Ta", "2a", 0.25, 0.25, 0.1596], ["Pt", "2b", 0.25, 0.75, 0.1581], ["Pt", "4e", 0.25, -0.0001, 0.6658]], "relaxed_in": "r²SCAN", "starting_structure": "a measured one from the Crystallography Open Database"}, "ground_state": {"method": "r²SCAN", "program": "dft", "energy_above_hull_meV_per_atom": 0, "magnetic_order": "none"}, "notes_on_the_results": {"notes": ["The anisotropic transition temperature is from equations that let the gap vary over the Fermi surface, and follow the density of states away from the Fermi level. At a quarter of that temperature, the middle 90% of the states at the Fermi level have gaps of 0.054 to 0.134 meV, a spread of 88% of their mean. With a transition under 1 K, that spread is unsure, and isn't among the values.", "With an eighth of the points on the mesh for the Fermi surface, λ comes out 2% lower, and the transition within 0.1 K. The full mesh's density of states is within 3% of the converged one. The phonons' own mesh wasn't refined. At q = (0, 0.5, 0), q = (0, 0.5, 0.5), q = (0.5, 0, 0), q = (0.5, 0, 0.5), q = (0.5, 0.5, 0) and q = (0.5, 0.5, 0.5) in the reciprocal axes of the cell that is given, where a distortion would double the primitive cell, the phonons are merely interpolated, so an instability there could be missed."]}, "run_times": {"this_property": ["r²SCAN single point, 2 runs (8 atoms): 6 s (72 k-points) and 12 s (720 k-points) on 4 vCPUs (AMD EPYC).", "r²SCAN relaxation (8 atoms, 300 k-points, 4 steps): 3 s on one H100 GPU.", "r²SCAN DFPT electron–phonon coupling with its ground state, Boltzmann resistivity and Eliashberg equations (8 atoms, 324 k-points, 12-point q-mesh, 6,144-point fine k- and q-mesh): 2.3 h on 60 vCPUs (Intel Xeon).", "Together these used 138 vCPU-hours and 3 s of an H100."]}}